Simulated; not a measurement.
{"formula": "Sr3Sm2UN6", "space_group": "C2/m", "property": "refractive index and optical absorption", "method": {"name": "r²SCAN by independent particles, moved to HSE06's gap, without excitons, local fields, phonons or spin–orbit coupling", "program": "our DFT code", "known_error": "We have no test with 4f electrons held in the core, and in our tests on 54 other crystals with direct gaps over 1.2 eV, it missed the refractive index measured below the gap by 3% on average."}, "notes": ["The onsets share the error of HSE06's gap. In our three tests on gaps that end in an empty f level, HSE06 without spin–orbit coupling lay 0 to 1.1 eV above the measured optical gap.", "Coordinates of k are in the reciprocal axes of the conventional cell.", "The remaining notes are on the crystal's structure and ground state.", "Sm is calculated as trivalent, with its 4f electrons held in the core, so their moment and levels are left out. Its PAW file is pslibrary's, regenerated with an added f projector that was set by agreement with VASP.", "Sm's empty 4f level may really lie below the conduction band, and narrow the gap.", "In our tests against measurement, r²SCAN bound U₂N₃ too strongly, by 0.12 to 0.15 eV per atom, though it had UN's formation energy right.", "The gap in r²SCAN is typically 20 to 30% too narrow, by our tests.", "With spin–orbit coupling a gap in r²SCAN is usually too narrow, so it needn't be nearer the real one than the gap without.", "The ground state's values with spin–orbit coupling are our DFT code's without it, plus the changes that VASP finds in r²SCAN, since our DFT code can't add it with our PAW files that hold 4f electrons in the core."], "caution": "Some of these results are doubtful; see the notes after them.", "structure": {"cell": {"a": 6.22, "b": 10.769, "c": 6.358, "beta": 109.09}, "sites": [["Sr", "2a", 0, 0, 0], ["Sr", "4g", 0, 0.3337, 0], ["Sm", "4h", 0, 0.1667, 0.5], ["U", "2d", 0, 0.5, 0.5], ["N", "4i", 0.2679, 0, 0.7061], ["N", "8j", 0.2202, 0.3491, 0.7079]], "relaxed_in": "r²SCAN", "starting_structure": "a calculated one from the Alexandria database"}, "values": {"refractive_index_at_long_wavelengths": 2.62, "electronic_permittivity": 6.88, "refractive_index_at_589_nm": 3.04, "refractive_index_at_589_nm_by_polarisation": {"perpendicular to the ab plane": 2.9, "along a": 3.1, "along b": 3.12}, "birefringence_at_long_wavelengths": 0.119, "birefringence_at_589_nm": 0.226, "abbe_number": null, "onset_of_direct_absorption_at_1_per_μm_eV": 2.22, "onset_above_band_gap_eV": 0.06, "onset_of_direct_absorption_at_10_per_μm_eV": 2.37, "direct_absorption_at_589_nm_per_μm": 0, "efficiency_of_an_ideal_solar_cell_0.5_μm_thick_by_direct_absorption_percent": 17.4}, "ground_state": {"method": "r²SCAN", "program": "our DFT code", "energy_above_hull_meV_per_atom": 0, "magnetic_order_without_4f_moments": "none"}, "notes_on_the_results": {"notes": ["Every transition is moved up by 0.62 eV, which makes the least direct gap 2.22 eV, as in HSE06. The band gap in HSE06 is 2.15 eV, and without phonons nothing is absorbed between the two.", "The transition across r²SCAN's least direct gap, at a point near k = (0.1, 1, 0.35), is weak: its Kane energy 2|p|²/m is 0.08 eV, as a mean over polarisations. No transition at that point up to 3.0 eV higher has a mean Kane energy of 1 eV.", "The polarisations' onsets lie close together: their spread, from where one reaches 1 per μm to where all do, is 0.02 eV.", "Up to 9 eV, the mean ε₂, smoothed by 0.1 eV, has peaks of 5.5 at 3.0 eV and 5.9 at 5.4 eV.", "The mean index rises by 0.2703 from 656 to 486 nm, for an Abbe number of 7.6, which doesn't count, since the crystal absorbs at or near those wavelengths.", "Sunlight (AM1.5G) offers 11.5 mA/cm² above the band gap of 2.15 eV, of which a film 500 nm thick on a mirror, with no reflection at its front, absorbs 10.2 by direct transitions. With only the radiative loss of a perfect absorber with that gap, a film's efficiency would be 17.4%.", "With an empty 5f shell, the real absorption can begin far under HSE06's gap. UO₃'s begins about 1 eV under it (Wei et al., Chem. Sci. 16, 6744, 2025), and uranyl salts absorb from 2.5 eV (Skrodzki et al., Sci. Rep. 8, 11629, 2018), though our HSE06 gives UO₂F₂ a gap of 5.0 eV. If p, d or f levels of uranium form a band edge, spin–orbit coupling mixes them, which can brighten a weak or forbidden transition, though not one that parity forbids. The 4f electrons of Sm are held in the core, so every transition from or to them is missing, and the real crystal can absorb light below these onsets. r²SCAN misplaces the f levels of uranium, so the transitions from or to them are unreliable.", "Spin–orbit coupling, which is left out, narrows the least direct gap by an estimated 0.23 eV, and may move the onsets by as much. The absorption at 589 nm could then be much stronger.", "The remaining notes are on the crystal's structure and ground state.", "The ground state's band edges weren't searched for again with spin–orbit coupling, so its gap with that may be too wide."]}, "run_times": {"this_property": ["Our DFT code, HSE06 single point with band energies (12 atoms, 60 k-points, bands at 10 k-points): 4.2 min on 16 vCPUs (Intel Xeon).", "Our DFT code, r²SCAN single point with independent-particle optics (12 atoms, 84 k-points, 127 bands, k·p interpolation between the k-points): 85 s on 4 vCPUs (Intel Xeon).", "Our DFT code, r²SCAN single point with independent-particle optics (12 atoms, 84 k-points, 1 k-point for the optics, 56 empty bands): 24 s on 4 vCPUs (Intel Xeon).", "Together these used 75 vCPU-minutes."]}}